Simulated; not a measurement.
{"formula": "Sr2La2MgMnO8", "space_group": "P4/mmm", "property": "relaxed structure and formation energy", "method": {"name": "r²SCAN+U (U = 1.7 eV on Mn)", "program": "dft", "known_error": "On oxides and halides with a U in our tests, it missed measured formation enthalpies by 0.03 eV per atom and volumes by 1% on average. Its competing phases and elements may have used any of our builds. Put on one zero, their energies agreed within 0.13 meV per atom in nine of ten, but about one magnetic run in fifty ended in another state."}, "notes": ["A learned potential took the relaxation's first steps, and DFT finished it. No distortion of lower symmetry was looked for, except any that an order of spins or orbitals brings, so the crystal may be unstable against one.", "The hull is built from a list of measured and predicted phases of these elements, in the same method. Most of those were relaxed by a learned potential and then loosely by DFT, which in a few left the potential's cell as it was.", "The energies of the metals with a U, and of O₂, F₂ and Cl₂, each have a shift that is fitted to measured formation enthalpies.", "A label such as O1 counts that element's sites, in the structure's order.", "The relaxed crystal is itself among the listed phases, one from the Materials Project.", "Its gap is called direct or indirect in the zone of the magnetic cell, which is twice as large as the crystal's primitive cell and folds its bands.", "In our tests on oxides, the gap in r²SCAN with a U missed measured ones by 0.5 eV on average, and was about as often too wide as too narrow.", "r²SCAN+U can choose the wrong magnetic order, or give one to a crystal that really has none."], "values": {"formation_energy_eV_per_atom": -3.096, "energy_above_hull_meV_per_atom": 78, "band_gap_eV": 0.53, "gap_is_direct": true, "least_direct_gap_eV": 0.53, "density_g_per_cm3": 5.97, "volume_Å3_per_atom": 13.13, "magnetic_order": "antiferromagnetic", "kind_of_order_is_decided_in_this_method": true, "net_moment_μB_per_formula_unit": 0.0, "dimensions_of_bonding": 3, "is_polar": false, "nearest_neighbours_Å": {"Mg–O": 1.91, "Mn–O": 1.91, "Sr–O": 2.38, "La–O": 2.58}, "neighbours": {"Sr": "9 O (1 at 2.38, 4 at 2.60 and 4 at 2.71 Å)", "La": "9 O (1 at 2.58, 4 at 2.59 and 4 at 2.73 Å)", "Mg": "6 O (4 at 1.91 and 2 at 2.16 Å) [MgO₆ octahedron, uneven bonds]", "Mn": "6 O (4 at 1.91 and 2 at 1.97 Å) [MnO₆ octahedron]", "O1": "2 Mn at 1.91 Å (180° apart) and 4 Sr at 2.60 Å", "O2": "2 Mg at 1.91 Å (180° apart) and 4 La at 2.59 Å", "O3": "1 Mg at 2.16 Å, 1 Sr at 2.38 Å and 4 La at 2.73 Å", "O4": "1 Mn at 1.97 Å, 1 La at 2.58 Å and 4 Sr at 2.71 Å"}, "shortest_distances_of_other_pairs_Å": {"La–Mg": 3.22, "Sr–Mn": 3.22, "La–La": 3.5, "Sr–Sr": 3.52, "Mg–Mg": 3.82, "Mn–Mn": 3.82, "Sr–La": 3.88}, "lowest_mixture_of_other_formulas": [{"formula": "La2MgMnO6", "space_group": "R-3", "share_of_atoms": 0.714, "formation_energy_eV_per_atom": -3.203, "structure_is_from": "the Materials Project"}, {"formula": "SrO", "space_group": "Fm-3m", "share_of_atoms": 0.286, "formation_energy_eV_per_atom": -3.05, "structure_is_from": "the Materials Project"}], "energy_above_that_mixture_meV_per_atom": 64}, "structure": {"cell": {"a": 3.819, "c": 12.6}, "sites": [["Sr", "2g", 0, 0, 0.3604], ["La", "2h", 0.5, 0.5, 0.139], ["Mg", "1a", 0, 0, 0], ["Mn", "1d", 0.5, 0.5, 0.5], ["O", "2e", 0, 0.5, 0.5], ["O", "2f", 0, 0.5, 0], ["O", "2g", 0, 0, 0.1718], ["O", "2h", 0.5, 0.5, 0.3439]], "relaxed_in": "r²SCAN+U (U = 1.7 eV on Mn)", "before_relaxation": {"source": "a calculated one from the Alexandria database", "space_group": "P4/mmm", "cell": {"a": 3.892, "c": 12.541}, "sites": [["Sr", "2g", 0, 0, 0.3614], ["La", "2h", 0.5, 0.5, 0.1414], ["Mg", "1a", 0, 0, 0], ["Mn", "1d", 0.5, 0.5, 0.5], ["O", "2e", 0, 0.5, 0.5], ["O", "2f", 0, 0.5, 0], ["O", "2g", 0, 0, 0.1708], ["O", "2h", 0.5, 0.5, 0.3364]]}}, "notes_on_the_results": {"notes": ["Through its 9 O, Sr shares faces with 5 Sr and 4 Mn, edges with 4 La, and corners with 8 Sr and 1 Mg. Through its 9 O, La shares faces with 5 La and 4 Mg, edges with 4 Sr, and corners with 8 La and 1 Mn. Through its 6 O, Mg shares faces with 8 La, and corners with 2 Sr and 4 Mg (Mg–O–Mg 180°). Through its 6 O, Mn shares faces with 8 Sr, and corners with 2 La and 4 Mn (Mn–O–Mn 180°).", "The formation energy is relative to fcc Sr (ferromagnetic in r²SCAN, unlike the real metal; the moments lower that metal by about 8 meV per Sr atom), double hcp La, hcp Mg, Mn's fitted energy and O₂'s fitted energy.", "The crystal lies 78 meV per atom above another structure of this formula, one from the Materials Project in space group Pmm2. That structure has a formation energy of −3.174 eV per atom and 13.3 Å³ per atom, and is listed with 28 atoms in its primitive cell. On its own mesh of k-points, that structure's gap is 2.5 eV in r²SCAN+U (a full calculation may find another magnetic order, and a gap that differs by about 1 eV).", "Occupations of the d shells' natural orbitals, out of 1 for each spin, with U = 1.7 eV on Mn: Mn, majority 0.99 × 3, 0.52, 0.44 and minority 0.33, 0.29, 0.16, 0.15 × 2."]}, "run_times": {"relaxation_and_ground_state": ["The learned potential PET-OMat, first guess at the structure, which DFT may not use (14 atoms): 9 s on 4 vCPUs (AMD EPYC).", "r²SCAN+U single point, 12 runs: from 10 s to 31 s (both of those: 14 atoms, 50 k-points, spin-polarised) on 4 vCPUs, summing to 3.8 min.", "r²SCAN+U single point, 9 runs (spin-polarised): from 9 s to 25 s (both of those: 28 atoms, 64 k-points, light settings) on 16 vCPUs, summing to 2.0 min.", "r²SCAN+U search for the lowest filling of the orbitals (14 atoms, 16 k-points, spin-polarised, light settings): 9 s on 4 vCPUs (AMD EPYC).", "r²SCAN+U relaxation, 2 runs (spin-polarised, 6 steps): 18 s (14 atoms, 196 k-points) and 18 s (28 atoms, 64 k-points) on 16 vCPUs (AMD EPYC).", "r²SCAN+U single point with band energies, 2 runs (28 atoms, 100 k-points, spin-polarised): 12 s (bands at 8 k-points) and 29 s (bands at 58 k-points) on 16 vCPUs (AMD EPYC).", "Together these used 70 vCPU-minutes."]}}